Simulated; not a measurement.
{"formula": "PuCuIn5", "space_group": "P4/mmm", "property": "electric field gradients and quadrupole couplings", "method": {"name": "r²SCAN", "program": "dft", "known_error": "In our tests on 74 crystals, none a known magnet or with a U, 83 quadrupole couplings lay typically 10% from the measured ones, but small ones can be far off, and in four salts with nearly degenerate d orbitals Fe's Mössbauer splittings were mostly 1.6 to 3 times too large."}, "notes": ["The gradients are for atoms at rest. Vzz is the tensor's principal value of largest size. A coupling is the size of eQVzz/h, for the isotope's tabulated quadrupole moment Q (Stone, IAEA, INDC(NDS)-0833, 2021). A site's number counts its element's sites in the structure's order.", "Spin–orbit coupling is left out, which can move the gradients at and beside Pu and In. In our tests it moved some heavy elements' by next to nothing, and Bi's in Bi₂Se₃ by over half.", "The gradients are those of the magnetic state, whose order, uneven filling of the orbitals or slight distortion can give a site a gradient or an asymmetry that the structure's symmetry forbids. Where it makes a site's atoms differ, the largest is given. An NQR line leaves out the hyperfine field of that order, which would split it.", "The remaining notes are on the crystal's structure and ground state.", "A partly filled 5f shell has several states in r²SCAN, and a calculation can end in one that is up to 0.1 eV per atom above the lowest, with another gap and another ranking of the magnetic orders. In our tests, r²SCAN's volumes for metals with moments on plutonium ran from 6% too small to 10% too large.", "The ground state's moments on plutonium are the spins alone, without the orbital moments that spin–orbit coupling brings. The real moments on plutonium, and their order, may be quite different, and in many such metals they vanish.", "DFT can miss strong correlation in the 5f bands of plutonium, so the real states at the Fermi level may be quite different.", "r²SCAN can give a metal moments that are too large, or that the real one lacks, and can choose the wrong order."], "caution": "Some of these results are doubtful; see the notes after them.", "values": {"sites": {"Pu": {"Vzz_1e21_V_per_m2": null}, "Cu": {"Vzz_1e21_V_per_m2": -0.86, "asymmetry": 0.0, "Vzz_axis": "along c", "isotope": "63Cu", "quadrupole_coupling_size_MHz": 4.58, "highest_NQR_line_MHz": 2.29}, "In1": {"Vzz_1e21_V_per_m2": 11.2, "asymmetry": 0.0, "isotope": "115In", "quadrupole_coupling_size_MHz": 210, "highest_NQR_line_MHz": 35.0}, "In2": {"Vzz_1e21_V_per_m2": 14.7, "asymmetry": 0.06, "isotope": "115In", "quadrupole_coupling_size_MHz": 274, "highest_NQR_line_MHz": 45.7}}}, "structure": {"cell": {"a": 4.688, "c": 7.411}, "sites": [["Pu", "1a", 0, 0, 0], ["Cu", "1b", 0, 0, 0.5], ["In", "1c", 0.5, 0.5, 0], ["In", "4i", 0, 0.5, 0.3002]], "relaxed_in": "r²SCAN", "starting_structure": "a calculated one from the Alexandria database"}, "ground_state": {"method": "r²SCAN", "program": "dft", "energy_above_hull_meV_per_atom": 9, "magnetic_order": "antiferromagnetic"}, "notes_on_the_results": {"notes": ["In 10²¹ V/m², Vzz comes out as +19.6 (asymmetry 0.00) at Pu. That isn't given as a value, since the f shell may be partly filled, and this calculation can't be relied on for which of its orbitals are filled.", "At Cu, a coarser mesh of k-points changes the gradient by 6%.", "By Löwdin's projections, Cu's d orbitals hold 9.72 electrons, and dxy + dx²−y² − (dxz + dyz)/2 − dz² is −0.01, with z along the axis of Vzz. These counts move charge from anions to cations, so they compare only between sites with like neighbours, and to about 0.03 electron. A positive imbalance makes Vzz more positive, but uneven p orbitals, which aren't counted, often outweigh it.", "At In1 and In2, a coarser mesh of k-points may change the gradient by up to a quarter, or by 0.04 × 10²¹ V/m² where it is small."]}, "run_times": {"this_property": ["r²SCAN single point with electric field gradients, 2 runs (14 atoms, spin-polarised): 24 s (288 k-points) and 1.8 min (600 k-points) on 16 vCPUs.", "r²SCAN single point (14 atoms, 288 k-points, spin-polarised): 53 s on 16 vCPUs (Intel Xeon).", "Together these used 49 vCPU-minutes."]}}